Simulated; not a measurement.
{"formula": "CaAl2O(BO3)2", "space_group": "R-3c", "property": "pair of antisites", "of": {"defect": "Al and B on each other's sites", "ends_as": "another defect, in which an exchanged atom lies far from the site that it was given", "charge": 0}, "method": {"name": "r²SCAN supercell, relaxed in a fixed cell", "program": "dft", "known_error": "It wasn't checked against measurement; in our tests larger cells changed it by up to 0.52 eV, and may change it by more where the two atoms aren't neighbours or leave their sites."}, "notes": ["Two nearby atoms of unlike elements, from among Al, B and Ca, were exchanged in a supercell of 96 atoms that repeats every 9.6 Å, and all atoms were relaxed in the fixed cell.", "Only the neutral defect was calculated, though in a crystal with a gap a charged one may cost less.", "The remaining notes are on the crystal's structure and ground state.", "The gap in r²SCAN is typically 20 to 30% too narrow, by our tests."], "values": {"energy_to_exchange_two_nearby_atoms_eV": 2.32}, "structure": {"cell": {"a": 4.821, "c": 46.675}, "sites": [["Ca", "6b", 0, 0, 0], ["Al", "12c", 0, 0, 0.2141], ["B", "12c", 0, 0, 0.1343], ["O", "6a", 0, 0, 0.25], ["O", "36f", 0.0316, 0.4032, 0.0314]], "relaxed_in": "r²SCAN", "starting_structure": "a calculated one from the Materials Project"}, "ground_state": {"method": "r²SCAN", "program": "dft", "energy_above_hull_meV_per_atom": 20, "magnetic_order": "none"}, "notes_on_the_results": {"notes": ["The cheapest pair is Al–B (2.87 Å), whose exchange takes 2.32 eV.", "The exchanged Al ends 0.9 Å from the site that it was given, so the energy is that of what the swap turns into, and not of a plain pair of antisites. The distances that shorten by 0.4 Å or more, to under 3.6 Å, are 1 Al–O from 3.66 to 1.93 Å, 1 Al–B from 2.87 to 2.37 Å, 1 Ca–O from 3.30 to 2.80 Å, 1 Al–Al from 4.92 to 3.51 Å, 1 Al–O from 3.46 to 3.06 Å, 1 O–O from 2.91 to 2.34 Å and 7 more, which may include new bonds. In all, 1 Al and 2 O move by 0.8 to 0.9 Å.", "The crystal's gap in r²SCAN is 5.46 eV, and the swap leaves no level deep in it, and no free electrons or holes.", "A learned potential (PET-OMat) gave DFT its first guess, and found no other low minimum by pushing the atoms around this pair, leaving aside any in which it goes back. Further pairs were relaxed only with that potential, which puts Al–Ca (3.56 Å) and B–Ca (3.17 Å) higher, though it can misrank them."]}, "run_times": {"this_property": ["The learned potential PET-OMat, relaxations of a supercell with an antisite pair (96 atoms, 3 defect positions): 3.8 min on 16 vCPUs (Intel Xeon).", "r²SCAN relaxation in a fixed cell, 2 runs (96 atoms, 4 k-points): 30 s (6 steps) and 39 s (7 steps) on 16 vCPUs (Intel Xeon).", "r²SCAN single point, 3 runs (96 atoms): from 22 s (4 k-points, spin-polarised) to 59 s (16 k-points) on 16 vCPUs (Intel Xeon), summing to 1.9 min.", "r²SCAN single point, 2 runs (24 atoms): 9 s (16 k-points) and 17 s (64 k-points) on 4 vCPUs.", "Together these used 1.9 vCPU-hours.", "Its runs, timed or not, include those on the perfect crystal."]}}